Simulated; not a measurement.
{"formula": "Mn2Ir5SiB2", "space_group": "P4/mbm", "property": "Bader charges", "method": {"name": "r²SCAN, with Bader's analysis of the density", "program": "our DFT code", "known_error": "In our tests on over 100 crystals, our DFT code's and VASP's mean charges of an element differed by 0.01 e in the median, and by about 0.3 e at most, in perchlorates, where our DFT code's match a calculation with all the electrons."}, "notes": ["Sites are numbered by element in the order of the structure's list, and are given only where an element's atoms differ by 0.05 e or more.", "A Bader charge is not an oxidation state: in a salt it's usually smaller, and in an alloy it also counts how the atoms share the space.", "Our own script averages the atoms' charges, and gives any maximum of the density on a bond between two like atoms of a non-metal or metalloid to those atoms.", "Electrons between the atoms, as in an electride, count as an atom's unless the density has a maximum there.", "The values leave out spin–orbit coupling.", "The remaining notes are on the crystal's structure and ground state.", "r²SCAN can give a metal moments that are too large, or that the real one lacks, and can choose the wrong order."], "values": {"mean_charges_e": {"Mn": 1.07, "Ir": -0.72, "Si": 1.18, "B": 0.15}, "charges_of_unlike_sites_e": {"Ir1": -0.6, "Ir2": -0.75}, "mean_basin_volumes_Å3": {"Mn": 9.9, "Ir": 16.9, "Si": 8.5, "B": 6.1}}, "structure": {"cell": {"a": 9.32, "c": 2.874}, "sites": [["Mn", "4g", 0.176, 0.676, 0], ["Ir", "2c", 0, 0.5, 0.5], ["Ir", "8j", 0.0715, 0.2086, 0.5], ["Si", "2a", 0, 0, 0], ["B", "4g", 0.3736, 0.8736, 0]], "relaxed_in": "r²SCAN", "starting_structure": "a calculated one from the Alexandria database"}, "ground_state": {"method": "r²SCAN", "program": "our DFT code", "energy_above_hull_meV_per_atom": 0, "magnetic_order": "antiferromagnetic"}, "run_times": {"this_property": ["Our DFT code, r²SCAN single point with Bader charges (40 atoms, 180 k-points, spin-polarised): 3.5 min on 16 vCPUs (Intel Xeon)."]}}